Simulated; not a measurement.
{"formula": "Pd13Zn3", "space_group": "Amm2", "property": "Bader charges", "method": {"name": "r²SCAN, with Bader's analysis of the density", "program": "our DFT code", "known_error": "In our tests on over 100 crystals, our DFT code's and VASP's mean charges of an element differed by 0.01 e in the median, and by about 0.3 e at most, in perchlorates, where our DFT code's match a calculation with all the electrons."}, "notes": ["Sites are numbered by element in the order of the structure's list, and are given only where an element's atoms differ by 0.05 e or more.", "A Bader charge is not an oxidation state: in a salt it's usually smaller, and in an alloy it also counts how the atoms share the space.", "Our own script averages the atoms' charges, and gives any maximum of the density on a bond between two like atoms of a non-metal or metalloid to those atoms.", "Electrons between the atoms, as in an electride, count as an atom's unless the density has a maximum there."], "values": {"mean_charges_e": {"Pd": -0.13, "Zn": 0.57}, "charges_of_unlike_sites_e": {"Pd1": -0.11, "Pd2": -0.09, "Pd3": -0.09, "Pd4": -0.08, "Pd5": -0.13, "Pd6": -0.2, "Pd7": -0.15}, "mean_basin_volumes_Å3": {"Pd": 15.4, "Zn": 11.2}}, "structure": {"cell": {"a": 7.817, "b": 7.59, "c": 7.884}, "sites": [["Pd", "2a", 0, 0, 0], ["Pd", "2a", 0, 0, 0.497], ["Pd", "2b", 0.5, 0, 0.0037], ["Pd", "4c", 0.2554, 0, 0.247], ["Pd", "4d", 0, 0.2455, 0.7483], ["Pd", "4e", 0.5, 0.2272, 0.7416], ["Pd", "8f", 0.2545, 0.2436, 0.4989], ["Zn", "2b", 0.5, 0, 0.4767], ["Zn", "4c", 0.2419, 0, 0.7565]], "relaxed_in": "r²SCAN", "starting_structure": "a calculated one from the Alexandria database"}, "ground_state": {"method": "r²SCAN", "program": "our DFT code", "energy_above_hull_meV_per_atom": 15, "magnetic_order": "none"}, "run_times": {"this_property": ["Our DFT code, r²SCAN single point with Bader charges (16 atoms, 392 k-points): 32 s on 16 vCPUs (AMD EPYC)."]}}